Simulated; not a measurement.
{"formula": "AgMg2InSe4", "space_group": "I-42m", "property": "vacancy", "of": {"defect": "Mg vacancy", "charge": 0}, "method": {"name": "r²SCAN+rVV10 supercell, relaxed in a fixed cell", "program": "dft", "known_error": "In 25 pure metals the vacancy's energy was 0.3 eV from the measured one on average and up to 1.1 eV off, and five vacancies other than O's in compounds with a gap were 0.2 to 1.1 eV too low; no alloy or metallic compound was checked, and of magnetic compounds only two oxides, whose O vacancies were 0.3 and 0.9 eV too high."}, "notes": ["It is in a supercell of 64 atoms that repeats every 12.1 Å.", "In the compound the chemical potential of Mg is at most its element's, and wherever it is lower, the vacancy costs less by as much.", "Only the neutral defect was calculated, though in a crystal with a gap a charged one may cost less.", "The remaining notes are on the crystal's structure and ground state.", "r²SCAN+rVV10 puts Cu's and Ag's filled d levels too high, so such a compound's gap is typically 0.6 to 1.1 eV too narrow, and can close."], "values": {"formation_energy_with_its_atom_put_in_its_element_eV": 5.04, "the_same_with_no_atom_moved_eV": 5.23, "element_as": "hcp Mg (space group P6_3/mmc)", "change_of_net_moment_muB": 1.9}, "structure": {"cell": {"a": 6.051, "c": 11.708}, "sites": [["Ag", "2a", 0, 0, 0], ["Mg", "4d", 0, 0.5, 0.25], ["In", "2b", 0, 0, 0.5], ["Se", "8i", 0.2457, 0.2457, 0.371]], "relaxed_in": "r²SCAN+rVV10", "starting_structure": "a calculated one from the Alexandria database"}, "ground_state": {"method": "r²SCAN+rVV10", "program": "dft", "energy_above_hull_meV_per_atom": 17, "magnetic_order": "none"}, "notes_on_the_results": {"notes": ["Relaxing moves the nearest atoms: 4 Se by 0.19 Å inwards.", "The crystal's gap in r²SCAN+rVV10 is 1.69 eV, and the vacancy leaves 2.0 empty states about 0.1 eV above the valence band.", "A learned potential (PET-OMat) gave DFT its first guess, and found no other low minimum by pushing the atoms around this vacancy. Two further starting structures for DFT had a new bond between two of the vacancy's anions. Those gave no clearly lower form. Also relaxed: the same site from a starting structure with bonded anions, 0.40 eV higher (its largest move is Se's 0.97 Å and its shortest new contact is Se–Se at 2.43 Å); the same site from a starting structure with bonded anions, 0.48 eV higher (its largest move is Se's 0.93 Å and its shortest new contact is Se–Se at 2.42 Å). A hybrid might put the form with bonded anions lowest, since a functional without exact exchange favours holes that are spread out. HSE with 34.5% exact exchange and spin–orbit coupling puts the Te–Te pair of CdTe's Cd vacancy 0.52 eV under the tetrahedral form (Kavanagh et al., arXiv:2103.00984)."]}, "run_times": {"this_property": ["The learned potential PET-OMat, relaxations of a supercell with a vacancy (63 atoms, 1 defect position): 34 s on 16 vCPUs (AMD EPYC).", "r²SCAN+rVV10 relaxation in a fixed cell, 5 runs (9 k-points): from 32 s (64 atoms, 4 steps) to 2.5 min (63 atoms, 9 steps) on 16 vCPUs, summing to 6.1 min.", "r²SCAN+rVV10 single point, 10 runs (63 atoms, spin-polarised): from 50 s to 1.8 min (both of those: 9 k-points) on 16 vCPUs (Intel Xeon), summing to 13 min.", "r²SCAN+rVV10 single point, 2 runs (8 atoms): 10 s (128 k-points) and 13 s (72 k-points) on 4 vCPUs (Intel Xeon).", "Together these used 5.3 vCPU-hours.", "Its runs, timed or not, include those on the perfect crystal, but not any shared ones behind its element's energy."]}}